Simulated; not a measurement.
{"formula": "Hf4C3S", "space_group": "P6_3/mmc", "property": "electric field gradients and quadrupole couplings", "method": {"name": "r²SCAN", "program": "dft", "known_error": "In our tests on 74 crystals, 83 quadrupole couplings of various elements lay typically 10% from the measured ones, and within 25% four times in five, though small ones can be far off."}, "notes": ["The gradients are for atoms at rest. Vzz is the tensor's principal value of largest size. A coupling is the size of eQVzz/h, for the isotope's tabulated quadrupole moment Q (Stone, IAEA, INDC(NDS)-0833, 2021). A site's number counts its element's sites in the structure's order.", "Spin–orbit coupling is left out, which can move the gradients at and beside Hf. In our tests it moved some heavy elements' by next to nothing, and Bi's in Bi₂Se₃ by over half."], "values": {"sites": {"Hf1": {"Vzz_1e21_V_per_m2": 8.64, "asymmetry": 0.0, "isotope": "177Hf", "quadrupole_coupling_size_MHz": 704, "highest_NQR_line_MHz": 151}, "Hf2": {"Vzz_1e21_V_per_m2": 1.79, "asymmetry": 0.0, "isotope": "177Hf", "quadrupole_coupling_size_MHz": 146, "highest_NQR_line_MHz": 31.3}, "C1": {"Vzz_1e21_V_per_m2": 0.78, "asymmetry": 0.0}, "C2": {"Vzz_1e21_V_per_m2": 0.66, "asymmetry": 0.0}, "S": {"Vzz_1e21_V_per_m2": 3.53, "asymmetry": 0.0, "Vzz_axis": "along c", "isotope": "33S", "quadrupole_coupling_size_MHz": 5.93, "highest_NQR_line_MHz": 2.96}}}, "structure": {"cell": {"a": 3.34, "c": 22.684}, "sites": [["Hf", "4e", 0, 0, 0.1686], ["Hf", "4f", "1/3", "2/3", 0.0561], ["C", "2a", 0, 0, 0], ["C", "4f", "1/3", "2/3", 0.6193], ["S", "2c", "1/3", "2/3", 0.25]], "relaxed_in": "r²SCAN", "starting_structure": "a calculated one from the Open Quantum Materials Database"}, "ground_state": {"method": "r²SCAN", "program": "dft", "energy_above_hull_meV_per_atom": 14, "magnetic_order": "none"}, "notes_on_the_results": {"notes": ["By Löwdin's projections, S's p orbital along the axis of Vzz holds 1.51 electrons, and the two across it 1.57 each on average. These counts move charge from anions to cations, so they compare only between sites with like neighbours, and to about 0.03 electron. In our tests an imbalance of under 0.2 electron followed the gradient poorly.", "At Hf1, Hf2, C1 and C2, a coarser mesh of k-points may change the gradient by up to a quarter, or by 0.04 × 10²¹ V/m² where it is small."]}, "run_times": {"this_property": ["r²SCAN single point with electric field gradients, 2 runs (16 atoms): 12 s (1,083 k-points) and 14 s (675 k-points) on 16 vCPUs (AMD EPYC).", "r²SCAN single point (16 atoms, 675 k-points): 14 s on 16 vCPUs (AMD EPYC).", "Together these used 11 vCPU-minutes."]}}